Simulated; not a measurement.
{"formula": "Y3NiTe", "space_group": "C2/m", "property": "magnetic ground state among collinear orders", "method": {"name": "r²SCAN+rVV10", "program": "dft", "known_error": "On metals with no moment on V to Ni or in an f shell in our tests, it told rightly whether a magnet has a net moment or is an antiferromagnet in 4 of 7, gave moments to 7 of 18 that have no magnetic order, and made weak magnets' moments several times too large. Its competing phases and elements may have used any of our builds. Put on one zero, their energies agreed within 0.13 meV per atom in nine of ten, but about one magnetic run in fifty ended in another state."}, "notes": ["The moments are spins alone, and a site's is that within a sphere whose radius is about 0.4 of its atom's shortest bond.", "A label such as Y1 counts that element's sites, in the structure's order.", "The values leave out spin–orbit coupling."], "caution": "Some of these results are doubtful; see the notes after them.", "values": {"magnetic_order": "antiferromagnetic", "kind_of_order_is_decided_in_this_method": false, "net_moment_μB_per_formula_unit": 0.0, "list_of_orders": [{"order": "parallel spins", "energy_meV_per_magnetic_atom": 0}, {"order": "the ground state's order (spins opposed in all of the Y1–Y1 pairs at 5.11 Å)", "energy_meV_per_magnetic_atom": 1.5}, {"order": "parallel spins with another filling of the orbitals", "energy_meV_per_magnetic_atom": 6.6}, {"order": "no moments", "energy_meV_per_magnetic_atom": 16.7}]}, "structure": {"cell": {"a": 15.402, "b": 3.959, "c": 8.432, "beta": 91.91}, "sites": [["Y", "4i", 0.0405, 0, 0.2107], ["Y", "4i", 0.2548, 0, 0.7762], ["Y", "4i", 0.3931, 0, 0.4574], ["Ni", "4i", 0.2047, 0, 0.4283], ["Te", "4i", 0.3861, 0, 0.0709]], "relaxed_in": "r²SCAN+rVV10", "starting_structure": "a calculated one from the Alexandria database"}, "ground_state": {"method": "r²SCAN+rVV10", "program": "dft", "energy_above_hull_meV_per_atom": 35}, "notes_on_the_results": {"notes": ["By their coarse meshes of k-points, the list's energies can be several meV off.", "The magnetic order is undecided, since the lowest states are too close to rank with confidence. One of them has a net moment of 1.0 μB per formula unit, and the values are for another. Spins are parallel out to 3.96 Å, and opposed in all of the Y1–Y1 pairs at 5.08 Å and in none at 5.44 Å. DFT often gives a metal weak moments that the real one lacks, so this one's may not be real.", "This is the lowest state found from 13 collinear starts. The list's distances and energies, per magnetic atom, are from rougher runs with fewer k-points, on the structure relaxed from parallel spins. With the two compared states relaxed and with the full k-points, this state lies 0.5 meV per magnetic atom below parallel spins. Most of the moment lies outside the spheres of the atoms that count as magnetic, so these energies aren't couplings between those atoms' spins. The list leaves out further states, from +7.3 up. The atoms that count as magnetic here are 1/3 of the Y."]}}